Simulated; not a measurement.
{"formula": "LuPO4", "space_group": "I4_1/amd", "property": "the elastic constants, and the bulk, shear and Young's moduli", "method": {"name": "small strains, starting from the crystal as relaxed in BEEF-vdW", "program": "VASP 6.6.1", "run_in": "BEEF-vdW", "as_run": ["VASP strained the relaxed crystal, in BEEF-vdW."], "by_quantity": ["bulk modulus: BEEF-vdW, Hill's mean"], "in_general": "The cell is strained slightly along each independent direction, its atoms are relaxed, and the elastic constants are read from the stresses, in the ground state's own method and magnetic order. The moduli are Hill's means for a dense polycrystal at 0 K. They say how a perfect crystal gives at first, and nothing of when it yields or breaks. Our DFT code, VASP or ABINIT gives the forces and stresses, and our own scripts fit the constants to them. Outside our DFT code they also relax the atoms, and they correct VASP's stress for its cutoff."}, "notes": ["VASP strained the relaxed crystal, in BEEF-vdW."], "caution": "Some of these results are doubtful; see the notes after them.", "values": {"bulk_modulus_in_GPa": 134, "shear_modulus_in_GPa": 66, "Young's_modulus_in_GPa": 170}, "structure": {"origin_choice": 2, "cell": {"a": 6.899, "c": 6.017}, "sites": [["Lu", "4a", 0, 0.75, 0.125], ["P", "4b", 0, 0.25, 0.375], ["O", "16h", 0, 0.075, 0.2133]], "relaxed_in": "BEEF-vdW", "starting_structure": "a measured one from the Crystallography Open Database"}, "notes_on_the_results": {"notes": ["Elastic constants in GPa (atoms relaxed under strains of about 1%, x along a and y in the plane of a and b): C₁₁ = 245, C₁₂ = 23.8, C₁₃ = 90.9, C₃₃ = 351, C₄₄ = 76.0, C₆₆ = 21.9.", "A polycrystal, by Hill's mean: bulk modulus 134 GPa, shear modulus 65.8 GPa, Young's modulus 170 GPa, Poisson's ratio 0.29. The crystal is so anisotropic that the mean is only a rough guide, since Reuss's and Voigt's bounds put the shear modulus between 54.5 and 77.2 GPa."]}, "run_times": {"this_calculation": ["The learned potential PET-OMat, finite-difference Hessian to precondition DFT's relaxation, 4 runs (12 atoms): 13 to 15 s each on 4 vCPUs (Intel Xeon), summing to 55 s.", "VASP, BEEF-vdW relaxation in a fixed cell for the elastic constants, 4 runs (12 atoms, 5×5×5 k-mesh): from 2.3 min (2 steps) to 6.0 min (3 steps) on 16 vCPUs, summing to 15 min.", "Together these used 3.9 vCPU-hours."]}}